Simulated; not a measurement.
{"formula": "C8H15Cl3N2O4", "space_group": "P2_1", "property": "effective masses", "method": {"name": "r²SCAN+rVV10 without spin–orbit coupling or phonons, as the bare bands' conductivity masses, averaged over each edge's carriers at 300 K", "program": "The DFT code and BoltzTraP2 26.3.1"}, "notes": ["A carrier's mass is the harmonic mean over directions.", "The distance to the next band is the least at one k-point, among the states within 0.1 eV of the edge.", "A density-of-states mass gives the effective density of states at 300 K, and can lie under the conductivity mass where a band isn't parabolic.", "Values are capped at 50 mₑ. A heavier mass is only rough, and the interpolation's noise can make it far too light.", "Coordinates of k are in the reciprocal axes of the conventional cell.", "The remaining notes are on the crystal's structure and ground state.", "In a crystal of molecules, the gap in r²SCAN+rVV10 was typically 35 to 45% narrower than by G₀W₀ in our tests."], "caution": "Some of these results are doubtful; see the notes after them.", "structure": {"cell": {"a": 5.613, "b": 8.929, "c": 12.331, "beta": 97.89}, "sites": [["C", "2a", 0.1056, 0, 0.1434], ["C", "2a", 0.1565, 0.8959, 0.6574], ["C", "2a", 0.1839, 0.8935, 0.7822], ["C", "2a", 0.2508, 0.8489, 0.14], ["C", "2a", 0.3573, 0.0078, 0.8388], ["C", "2a", 0.3647, 0.8814, 0.4865], ["C", "2a", 0.387, 0.3718, 0.5515], ["C", "2a", 0.3919, 0.8711, 0.6112], ["H", "2a", 0.0075, 0.9102, 0.8087], ["H", "2a", 0.0255, 0.8096, 0.6269], ["H", "2a", 0.0273, 0.7769, 0.4413], ["H", "2a", 0.0786, 1.0022, 0.6258], ["H", "2a", 0.1026, 0.1822, 0.8135], ["H", "2a", 0.2202, 0.7526, 0.3529], ["H", "2a", 0.2438, 0.7831, 0.813], ["H", "2a", 0.2568, 0.6555, 0.4721], ["H", "2a", 0.2806, 0.9878, 0.4597], ["H", "2a", 0.3079, 0.1901, 0.7286], ["H", "2a", 0.3659, 0.998, 0.9273], ["H", "2a", 0.3868, 0.2376, 0.86], ["H", "2a", 0.4692, 0.762, 0.6371], ["H", "2a", 0.4607, 0.4947, 0.1815], ["H", "2a", 0.4768, 0.4567, 0.3578], ["O", "2a", 0.2087, 0.7473, 0.2051], ["O", "2a", 0.2596, 0.4874, 0.5404], ["O", "2a", 0.3234, 0.2474, 0.5868], ["O", "2a", 0.3937, 0.8463, 0.0722], ["N", "2a", 0.2074, 0.7587, 0.4356], ["N", "2a", 0.282, 0.1636, 0.8078], ["Cl", "2a", 0.0499, 0.509, 0.7406], ["Cl", "2a", 0.1059, 0.5105, 0.9781], ["Cl", "2a", 0.31, 0.1531, 0.1464]], "relaxed_in": "r²SCAN+rVV10", "starting_structure": "a measured one from the Crystallography Open Database"}, "values": {"electron_mass_mₑ": 12, "electron_masses_by_direction_mₑ": {"along b": 5.1, "along a": 23, "normal to the ab plane": "over 50"}, "electron_density_of_states_mass_mₑ": 11, "effective_density_of_conduction_states_at_300_K_per_cm3": 9.1e+20, "conduction_bottom_at": "zone-boundary point k = (0.5, 0, 0)", "distance_to_the_next_conduction_band_eV": 0.0, "hole_mass_mₑ": 12, "hole_masses_by_direction_mₑ": {"along a": 5.5, "along b": 17, "normal to the ab plane": "over 50"}, "hole_density_of_states_mass_mₑ": 14, "effective_density_of_valence_states_at_300_K_per_cm3": 1.4e+21, "valence_top_at": "near k = (0.29, 0, −0.44)", "distance_to_the_next_valence_band_eV": 0.0}, "ground_state": {"method": "r²SCAN+rVV10", "program": "dft", "energy_above_hull_meV_per_atom": 216, "magnetic_order": "none"}, "notes_on_the_results": {"notes": ["The conduction band comes within 0.02 eV of its bottom at a point near k = (0.29, 0, −0.44) too.", "Electrons, whose edge lies at the zone-boundary point k = (0.5, 0, 0): 5.08 mₑ along b, 23.4 along a and 650 normal to the ab plane, with a harmonic mean of 12.4. Their band comes within 0.02 eV of that edge at a point near k = (0.29, 0, −0.44), where the gap counts as direct. Their density-of-states mass, with all bands and valleys, is 10.9 mₑ. At the edge's own wavevector, the next band lies 0.07 eV higher. Among the states within 0.1 eV of the edge, that vertical distance falls to zero.", "Holes, whose edge lies at a point near k = (0.29, 0, −0.44): 5.46 mₑ along a, 17.4 along b and 230 normal to the ab plane, with a harmonic mean of 12.3. Their density-of-states mass, with all bands and valleys, is 14.3 mₑ. At the edge's own wavevector, the next band lies 0.09 eV lower. Among the states within 0.1 eV of the edge, that vertical distance falls to zero.", "HSE06 puts the conduction bottom near k = (0.33, 0, 0), so the electrons' masses may differ from these.", "HSE06 puts the valence top near k = (0.33, 0, 0), so the holes' masses may differ from these."], "on_the_method": {"known_error": "We have no test on crystals of molecules or on bands as narrow as its electrons' and holes', whose masses depend strongly on the functional, and whose real carriers often hop as small polarons."}}, "run_times": {"this_property": ["r²SCAN+rVV10 single point with band energies, 6 runs (64 atoms, 16 k-points): from 8 s (bands at 2 k-points) to 2.7 min (bands at 320 k-points) on 16 vCPUs, summing to 7.4 min.", "BoltzTraP2, band interpolation and Boltzmann transport (64 atoms, 12 bands, 332 irreducible k-points): 6 s on 4 vCPUs (AMD EPYC).", "Together these used 2.0 vCPU-hours."]}}